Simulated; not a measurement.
{"material": "amorphous Al₂O₃", "defect": "Yb in place of Al", "method": "These results are calculated by density functional theory, in the hybrid HSE06 unless a key names another functional. The film is modelled by 6 periodic cells, with no surface, which were chosen from 8 for a low energy and a wide gap. First the learned potential PET-MAD-S 1.6 quenched them from the melt at about 60 K/ps, with springs to keep hot anions from pairing. r²SCAN then aged each by keeping whichever of over 100 local disturbances lowered it, and r²SCAN+rVV10 relaxed it to zero stress. Plain r²SCAN then relaxed its atoms once more. Each site is a random Al atom of a cell. The film only relaxes about the defect, and isn't melted or annealed with it, so an impurity that was there during growth may be bonded otherwise. Our plane-wave PAW DFT code relaxed each charge at fixed volume and spin, first in r²SCAN (500 eV) from distorted starts and from the neighbouring charges' structures, and then in HSE06 (450 eV) from the best of those, at the k-point (¼, ¼, ¼), with Γ too for the band edges. Spin–orbit coupling and zero-point motion are left out. Charged cells have Kumagai and Oba's correction, and vertical levels that of Gake et al., both in our own code, with the film's dielectric constants from perturbation theory in r²SCAN, at Γ in one to three of its cells.", "known_error": "In our tests, mostly on vacancies, H and main-group guests in oxides and nitrides, a site's thermodynamic level in HSE06 moved by 0.05 eV in VASP at the same structures (root mean square), by 0.2 in a cell four times as large, and by 0.2 with 60% more starts, which moved a mean of six sites by 0.1. Most hardly moved, and a few by 1 eV or more. Those starts moved HSE06's vertical levels by 0.4 eV, and formation energies in both HSE06 and r²SCAN by 0.2, apart from two sites in Si₃N₄. Where we compared them, HSE06's gaps of such cells lay from about 1.5 eV under measured ones (SiO₂ and AlN) to about 1 over (Nb₂O₅), so whether a level near an edge is in a real film's gap isn't settled.", "check_against_measurements": "In HSE06, eleven vertical levels in amorphous oxides were 0.9 eV from measured absorption, photoemission and detrapping energies (root mean square), which misses our bar of 0.6, though an absorption also has the attraction that these leave out. The error in a change was 1.2 eV, against 2.1 for predicting none. HSE06's thermodynamic levels in two silicate glasses failed against redox potentials in melts: under 80% of pairs were in order, and changes were worse than predicting none. A melt compensates each charge and these cells don't, and the errors follow the defect's charge, by about 1 eV for each unit.", "warnings": ["Where a relaxed state has an unpaired hole on the film's anions, its spin was only tried parallel to the 4f shell's."], "definitions": "A level is the Fermi level at which two relaxed charges are equal in energy, whatever barrier lies between them. A vertical level keeps the atoms of its first charge, and has no attraction between electron and hole. Each method's edges are its own highest filled and lowest empty levels of the same cell with nothing added. They can be tail states, and they and the film's own traps can lie on the miscoordinated atoms that a fast quench leaves. U is the level at which a charge gains an electron less that at which it loses one. It is given only at sites where every carrier is on or beside the defect, and the spin on the Yb changes in both steps with no bond between anions made or broken, so its mean needn't be the difference of the mean levels. A carrier counts as spread if under about half of it lies in a sphere of 15 atoms' volume. So small a cell can't hold a shallow, hydrogen-like state. A state with no unpaired electron is spin-restricted. Each method has its own state of each charge, which is the lowest that it found, except that one with a spread carrier has to be 0.7 eV lower to count, and one with a carrier trapped elsewhere 0.5 eV. Charges that weren't tried can be lower, as the film itself can trap further carriers. A bond is any contact within 0.45 Å of the covalent radii's sum that no third atom bridges at over 80°. Formation energies have the Fermi level at the method's own valence edge, and exchange atoms with fcc Yb and fcc Al. They leave out what the glass itself gained, where undoing the defect shows a gain. If the Yb held all the change, its formal valence would be the charge plus 3. An atom's spin or share is that in its Voronoi cell.", "charges_tried": ["+1", "0", "−1"], "site": "2 of 6", "place_angstrom": [5.87, 0.5, 9.29], "bonds_of_the_Al_that_was_there_in_r2scan": "O at 1.76, O at 1.80, O at 1.96, O at 1.96, O at 2.02, O at 2.32 Å", "the_host_cells_atoms_by_number_of_bonds_in_r2scan": {"Al": {"4": 15, "5": 23, "6": 6}, "O": {"3": 53, "4": 13}}, "structure_before_relaxing_made_from_the_r2scan_host": {"lattice_angstrom": [[10.613, 0.201, -0.081], [0.205, 10.437, 0.081], [-0.082, 0.079, 10.507]], "positions_angstrom": {"Al1": [0.09, 1.56, 0.84], "Al2": [10.36, 4.73, 2.03], "Al3": [6.08, 9.12, 5.41], "Al4": [9.08, 7.19, 0.72], "Al5": [10.92, 10.19, 6.19], "Al6": [1.1, 4.56, 4.69], "Al7": [6.62, 8.23, 0.24], "Al8": [9.06, 8.56, 5.36], "Al9": [1.17, 6.33, 0.69], "Al10": [4.14, 3.89, 6.07], "Al11": [7.08, 5.2, 1.77], "Al12": [8.58, 2.74, 2.85], "Al13": [2.58, 0.48, 10.49], "Al14": [9.51, 4.34, 10.03], "Al15": [2.22, 7.5, 3.26], "Al16": [2.23, 0.08, 2.8], "Al17": [2.49, 2.92, 2.47], "Al18": [5.13, 1.25, 6.06], "Al19": [7.21, 7.86, 8.08], "Al20": [0.53, 5.56, 7.91], "Al21": [8.42, 10.6, 7.16], "Al22": [1.73, 3.21, 9.79], "Al23": [7.7, 0.56, 4.2], "Al24": [4.94, 3.39, 0.65], "Al25": [4.23, 6.46, 1.15], "Al26": [4.42, 6.78, 4.52], "Al27": [8.57, 10.39, 1.24], "Al28": [3.4, 0.84, 7.99], "Al29": [3.11, 9.39, 5.75], "Al30": [7.22, 7.48, 3.51], "Al31": [3.38, 5.25, 9.05], "Al32": [4.31, 8.61, 8.99], "Al33": [5.32, 0.55, 1.58], "Al34": [9.28, 2.84, 5.79], "Al35": [1.35, 7.0, 5.89], "Al36": [0.6, 8.96, 0.97], "Al37": [8.89, 1.88, 8.99], "Al38": [0.77, 8.59, 8.83], "Al39": [8.07, 4.79, 7.88], "Al40": [1.98, 2.05, 5.36], "Al41": [5.67, 2.74, 3.42], "Al42": [5.21, 6.2, 7.2], "Al43": [8.29, 5.3, 4.63], "O44": [8.32, 8.74, 7.01], "O45": [2.55, 9.13, 3.89], "O46": [5.61, 7.96, 4.1], "O47": [4.9, 7.86, 0.37], "O48": [7.68, 9.16, 4.2], "O49": [2.32, 1.61, 3.64], "O50": [1.3, 4.11, 2.92], "O51": [4.42, 4.56, 7.69], "O52": [2.65, 3.84, 5.13], "O53": [8.09, 3.51, 9.12], "O54": [4.93, 5.49, 5.53], "O55": [3.56, 0.18, 1.6], "O56": [6.92, 5.65, 3.52], "O57": [7.93, 7.68, 9.81], "O58": [6.89, 6.04, 7.9], "O59": [4.64, 10.19, 5.4], "O60": [0.76, 0.08, 1.77], "O61": [8.58, 7.0, 4.72], "O62": [9.1, 1.82, 7.19], "O63": [3.36, 1.94, 6.51], "O64": [9.35, 4.43, 3.54], "O65": [6.83, 9.94, 0.89], "O66": [7.57, 0.63, 8.7], "O67": [8.4, 4.39, 6.17], "O68": [5.33, 2.82, 5.15], "O69": [6.1, 9.01, 8.99], "O70": [10.71, 7.76, 10.08], "O71": [4.14, 6.87, 8.51], "O72": [3.13, 7.54, 5.64], "O73": [3.75, 6.57, 2.88], "O74": [10.49, 2.8, 9.6], "O75": [10.85, 8.54, 5.49], "O76": [1.85, 2.16, 0.93], "O77": [9.48, 8.92, 1.32], "O78": [8.15, 2.31, 4.53], "O79": [1.4, 6.33, 4.22], "O80": [1.78, 4.55, 8.55], "O81": [2.77, 6.14, 10.64], "O82": [0.5, 5.4, 6.19], "O83": [0.35, 2.83, 5.37], "O84": [1.73, 7.82, 1.67], "O85": [5.88, 7.9, 6.69], "O86": [1.59, 0.27, 5.76], "O87": [7.36, 7.29, 1.71], "O88": [10.36, 6.49, 1.81], "O89": [0.6, 4.6, 0.35], "O90": [8.48, 0.91, 2.59], "O91": [5.16, 1.19, 7.84], "O92": [9.6, 5.42, 8.55], "O93": [9.32, 0.88, 0.03], "O94": [9.36, 10.47, 5.44], "O95": [4.26, 3.12, 2.33], "O96": [1.21, 7.22, 7.77], "O97": [6.96, 3.41, 2.33], "O98": [9.81, 3.02, 1.61], "O99": [6.74, 0.37, 5.86], "O100": [2.28, 1.61, 9.1], "O101": [5.49, 5.13, 0.93], "O102": [5.94, 1.0, 3.18], "O103": [5.6, 1.76, 0.26], "O104": [8.56, 5.19, 0.74], "O105": [3.3, 9.5, 7.62], "O106": [3.5, 3.78, 10.14], "O107": [4.25, 10.33, 9.73], "O108": [1.6, 9.6, 10.1], "O109": [10.49, 9.99, 7.86], "Yb110": [5.87, 0.5, 9.29]}}, "gap_in_hse06_ev": 5.55, "gap_in_r2scan_ev": 4.45, "levels": [{"charges": "+1/0", "above_valence_edge_in_hse06_ev": 0.53, "below_conduction_edge_in_hse06_ev": 5.02, "above_valence_edge_in_r2scan_ev": -0.22, "notes_on_hse06": ["Here a carrier lies mainly on the film's atoms beyond the defect's first neighbours at charge +1, in a trap that the film has anyway or that the defect made."]}, {"charges": "0/−1", "above_valence_edge_in_hse06_ev": 4.7, "below_conduction_edge_in_hse06_ev": 0.86, "above_valence_edge_in_r2scan_ev": 3.32}], "vertical_levels": [{"from_charge": "0", "to_charge": "−1", "above_valence_edge_in_hse06_ev": 6.26, "below_conduction_edge_in_hse06_ev": -0.71, "notes_on_hse06": ["Here it lies within the conduction band."]}, {"from_charge": "−1", "to_charge": "0", "above_valence_edge_in_hse06_ev": 2.99, "below_conduction_edge_in_hse06_ev": 2.57}], "states_in_hse06": [{"charge": "+1", "unpaired_electrons": 2, "carriers": "some trapped elsewhere in the film", "lowest_of_the_charges_tried_at_fermi_levels": "below 0.53 eV", "formation_energy_in_r2scan_ev": 0.36, "correction_included_in_hse06_ev": 0.51, "bonds_of_the_added_Yb": "O at 2.00, O at 2.04, O at 2.17, O at 2.23, O at 2.27, O at 2.38 Å", "atoms_with_most_spin": [{"atom": "Yb110", "spin": 0.99}, {"atom": "O88", "spin": 0.69, "from_the_added_atom_angstrom": 6.7, "bonds": "Al at 1.83, Al at 1.84, Al at 2.20 Å"}, {"atom": "O104", "spin": 0.25, "from_the_added_atom_angstrom": 5.6, "bonds": "Al at 1.86, Al at 1.89, Al at 2.07, Al at 2.25 Å"}], "unpaired_electrons_tried_in_either_method": [2], "starts": {"HSE06": 3, "r²SCAN": 9}, "failed_starts_in_either_method": {"It passed its time limit.": 2}, "largest_force_ev_per_angstrom": 0.035, "relaxed_positions_of_atoms_that_moved_over_0.15_angstrom": {"Al24": [4.89, 3.5, 0.8], "Al37": [9.08, 1.86, 8.91], "O62": [9.26, 1.85, 7.12], "O66": [7.86, 0.56, 8.6], "O84": [1.49, 7.65, 1.77], "O88": [10.09, 6.47, 1.89], "O91": [5.09, 1.25, 7.69], "O95": [4.24, 3.27, 2.46], "O103": [5.55, 1.89, 0.57], "O107": [4.15, 10.26, 9.63], "Yb110": [5.99, 0.71, 9.39]}}, {"charge": "0", "unpaired_electrons": 1, "carriers": "on or beside the defect", "lowest_of_the_charges_tried_at_fermi_levels": "above 0.53 eV and below 4.70 eV", "formation_energy_in_r2scan_ev": 0.14, "bonds_of_the_added_Yb": "O at 2.00, O at 2.04, O at 2.17, O at 2.24, O at 2.27, O at 2.38 Å", "atoms_with_most_spin": [{"atom": "Yb110", "spin": 0.99}], "unpaired_electrons_tried_in_either_method": [1], "starts": {"HSE06": 1, "r²SCAN": 9}, "largest_force_ev_per_angstrom": 0.038, "relaxed_positions_of_atoms_that_moved_over_0.15_angstrom": {"Al21": [8.56, 10.55, 7.06], "Al24": [4.86, 3.5, 0.8], "Al33": [5.29, 0.54, 1.73], "Al37": [9.07, 1.84, 8.9], "O62": [9.26, 1.83, 7.1], "O66": [7.87, 0.53, 8.59], "O91": [5.11, 1.27, 7.71], "O95": [4.21, 3.25, 2.46], "O103": [5.52, 1.88, 0.58], "Yb110": [6.01, 0.7, 9.41]}}, {"charge": "−1", "unpaired_electrons": 0, "carriers": "on or beside the defect", "lowest_of_the_charges_tried_at_fermi_levels": "above 4.70 eV", "formation_energy_in_r2scan_ev": 3.46, "correction_included_in_hse06_ev": -0.11, "bonds_of_the_added_Yb": "O at 2.15, O at 2.22, O at 2.22, O at 2.24 Å", "other_minima": [{"uncorrected_energy_over_this_in_hse06_ev": 0.38, "unpaired_electrons": 0}], "unpaired_electrons_tried_in_either_method": [0], "starts": {"HSE06": 2, "r²SCAN": 8}, "largest_force_ev_per_angstrom": 0.053, "relaxed_positions_of_atoms_that_moved_over_0.15_angstrom": {"Al3": [5.9, 9.1, 5.31], "Al5": [10.77, 10.54, 6.38], "Al18": [4.94, 1.22, 5.93], "Al21": [8.0, 10.38, 7.0], "Al24": [4.8, 3.55, 0.88], "Al29": [2.93, 9.42, 5.74], "Al34": [9.41, 2.87, 5.71], "Al37": [9.65, 1.24, 8.7], "Al38": [0.92, 8.58, 8.89], "O53": [8.05, 3.6, 8.98], "O59": [4.46, 10.16, 5.29], "O62": [9.93, 1.82, 6.98], "O66": [7.96, 0.8, 8.35], "O69": [6.11, 8.81, 8.92], "O75": [10.85, 8.71, 5.67], "O79": [1.24, 6.43, 4.23], "O83": [0.38, 2.98, 5.13], "O91": [5.18, 1.09, 7.64], "O93": [9.5, 0.64, -0.02], "O94": [9.18, 10.44, 5.57], "O95": [4.16, 3.3, 2.52], "O99": [6.55, 0.27, 5.69], "O103": [5.52, 1.99, 0.62], "O109": [10.64, 10.1, 8.1], "Yb110": [6.36, 2.14, 9.1]}}]}